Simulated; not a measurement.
{"formula": "K3Tl(SeO3)2", "space_group": "P-3", "property": "band gap", "method": {"name": "HSE06, without phonons or spin–orbit coupling, but for the values that name the coupling", "program": "dft", "known_error": "In our tests on 56 compounds of Tl, Pb or Bi, HSE06 without spin–orbit coupling missed the measured gap by 0.5 eV on average, and was usually too wide."}, "notes": ["The change that spin–orbit coupling makes to the gap is from HSE06 made self-consistent with it.", "In our tests on 16 gaps under 4 eV, HSE06 with the coupling was 0.2 eV narrower than measured on average, and it can be 1 eV narrower in an ionic crystal."], "values": {"band_gap_eV": 4.37, "gap_type": "indirect", "valence_top_at": "Γ", "conduction_bottom_at": "A", "least_direct_gap_eV": 4.58, "least_direct_gap_at": "A", "band_gap_with_spin_orbit_eV": 3.87, "least_direct_gap_with_spin_orbit_eV": 4.08}, "structure": {"cell": {"a": 6.2, "c": 6.997}, "sites": [["K", "1a", 0, 0, 0], ["K", "2d", "1/3", "2/3", 0.3663], ["Tl", "1b", 0, 0, 0.5], ["Se", "2d", "1/3", "2/3", 0.8471], ["O", "6g", 0.1207, 0.3943, 0.7427]], "relaxed_in": "r²SCAN", "starting_structure": "a calculated one, made by putting other elements into a structure from the Materials Project or the Crystallography Open Database and relaxing it with the learned potential PET-OMat"}, "ground_state": {"method": "r²SCAN", "program": "dft", "energy_above_hull_meV_per_atom": 19, "band_gap_eV": 3.63, "band_gap_with_spin_orbit_eV": 3.14, "magnetic_order": "none"}, "run_times": {"this_property": ["HSE06 single point with band energies (12 atoms, 3×3×3 k-mesh, bands at 4 k-points): 18 s on 16 vCPUs (Intel Xeon).", "HSE06 single point (12 atoms, 18 k-points): 11 s on 16 vCPUs (Intel Xeon).", "HSE06+SOC single point (12 atoms, 18 k-points): 52 s on 16 vCPUs (Intel Xeon).", "Together these used 22 vCPU-minutes."]}}